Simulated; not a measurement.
{"formula": "CoPt3", "space_group": "I4/mmm", "property": "magnetic ground state among collinear orders", "method": {"name": "r²SCAN", "program": "dft", "known_error": "On metals of V to Ni other than oxides and halides in our tests, it told rightly whether a magnet has a net moment or is an antiferromagnet in 82 of 96, made strong magnets' net moments 14% too large on average, and gave moments to 13 of 22 that have no magnetic order. Its competing phases and elements may have used any of our builds. Put on one zero, their energies agreed within 0.13 meV per atom in nine of ten, but about one magnetic run in fifty ended in another state."}, "notes": ["The moments are spins alone, and a site's is that within a sphere whose radius is about 0.4 of its atom's shortest bond.", "A label such as Pt1 counts that element's sites, in the structure's order.", "The values with spin–orbit coupling rest on a further run, with no atom moved and the spins started along c. All the others leave it out.", "Moments that are too large can reverse the polarisation's sign, as they do in iron.", "r²SCAN puts the magnetic metals Cr, Fe and Co too low in energy beside many of their compounds, so one that has been made can seem unstable, most of all where that element is among its competing phases.", "In our tests r²SCAN made most magnetic metals' net moments too large, a few by over half. A weak moment can be several times too large, and even a large one may not be real."], "caution": "Some of these results are doubtful; see the notes after them.", "values": {"magnetic_order": "ferromagnetic", "kind_of_order_is_decided_in_this_method": true, "net_moment_μB_per_formula_unit": 3.12, "magnetisation_T": 0.63, "site_moments_μB": {"Co": 2.23, "Pt1": 0.33, "Pt2": 0.36}, "spin_polarisation_at_fermi_level_percent": -35, "with_spin_orbit": {"sizes_of_spin_moments_μB": {"Co": 2.21, "Pt": 0.28}, "net_spin_moment_μB_per_formula_unit": 2.88}, "without_it_on_the_same_k_points": {"sizes_of_spin_moments_μB": {"Co": 2.22, "Pt": 0.34}, "net_spin_moment_μB_per_formula_unit": 3.08}, "list_of_orders": [{"order": "parallel spins", "energy_meV_per_magnetic_atom": 0}, {"order": "spins opposed in half of the Co–Co pairs at 3.86 Å and half at 4.74 Å", "energy_meV_per_magnetic_atom": 67}, {"order": "spins opposed in 1/4 of the Co–Co pairs at 3.86 Å and 1/4 at 4.74 Å", "energy_meV_per_magnetic_atom": 83}, {"order": "spins opposed in all of the Co–Co pairs at 3.86 Å and half at 4.74 Å", "energy_meV_per_magnetic_atom": 139}]}, "measured": ["Measured on CoPt3 (Cu3Au type, Pm-3m): ordered moment 1.64 μB (for Co, atomically ordered).", "Measured on CoPt3 (Pm-3m): ordered moment 1.64 μB (for Co, polarized neutron diffraction).", "Measured on CoPt3 (Pm-3m): saturation magnetisation 0.377 T.", "Measured on Co0.25Pt0.75 (Pm-3m): saturation moment per atom 0.7 μB.", "Measured on Co0.25Pt0.75 (Pm-3m): saturation moment per atom 0.61 μB."], "structure": {"cell": {"a": 3.865, "c": 7.744}, "sites": [["Co", "2a", 0, 0, 0], ["Pt", "2b", 0, 0, 0.5], ["Pt", "4d", 0, 0.5, 0.25]], "relaxed_in": "r²SCAN", "starting_structure": "a calculated one from the Open Quantum Materials Database"}, "ground_state": {"method": "r²SCAN", "program": "dft", "energy_above_hull_meV_per_atom": 45}, "notes_on_the_results": {"notes": ["By their coarse meshes of k-points, the list's energies can be several meV off.", "The polarisation is averaged over about 0.1 eV, and is negative since it favours the minority spin.", "The crystal lies 45 meV per atom above another structure of this formula, a measured one (COD 1524398) in space group Pm-3m.", "This is the lowest state found from seven collinear starts. The list's distances and energies, per Co, are from rougher runs with fewer k-points, on the structure relaxed from parallel spins. With the two compared states relaxed and with the full k-points, the best other state lies 44 meV per Co higher. The list leaves out further states, from +199 up."]}}